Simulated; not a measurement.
{"formula": "Ti2Sn3O10", "space_group": "Cmm2", "property": "Seebeck coefficient against doping and temperature", "of": {"carriers": "electrons"}, "method": {"name": "Boltzmann equation at a constant relaxation time, on r²SCAN's bands with spin–orbit coupling", "program": "The DFT code and BoltzTraP2 26.3.1", "known_error": "In our only tests with gaps over 1 eV in r²SCAN, on three oxides and TiCoSb, whose gaps reach 2.2 eV, it fell short of all 14 measured coefficients, typically by a third. Our checks add no k-points between the lines that a note describes, so a value can occasionally be off by several times what they show, above all where many bands cross near an edge, as in a supercell."}, "notes": ["Each mass is that of one parabolic band with as many electrons and the same conductivity or Seebeck coefficient.", "The values without an axis are for grains of all orientations side by side.", "While one sign of carrier conducts, the coefficient depends on how the relaxation time changes with energy, and not on its length. The second set of values has scattering in proportion to the density of states, which in doped crystals missed measurements by more, nearly always falling short, and sometimes had the wrong sign.", "The highest power factor is sought among the dopings of 10¹⁷ to 10²¹ per cm³ that give the coefficient the carriers' own sign, and leave the Fermi level within 0.5 eV of the gap.", "Doping only moves the Fermi level in the static crystal's bands, which is crude at 10²¹ per cm³. Phonon drag and polarons are left out, and whether the crystal can be so doped or so heated isn't calculated.", "The remaining notes are on the crystal's structure and ground state.", "The gap in r²SCAN is typically 20 to 30% too narrow, by our tests."], "structure": {"cell": {"a": 6.634, "b": 6.643, "c": 15.552}, "sites": [["Ti", "2a", 0, 0, 0], ["Ti", "2a", 0, 0, 0.1942], ["Ti", "2a", 0, 0, 0.5923], ["Ti", "2b", 0, 0.5, 0.4989], ["Sn", "2a", 0, 0, 0.3975], ["Sn", "2a", 0, 0, 0.7962], ["Sn", "2b", 0, 0.5, 0.0977], ["Sn", "2b", 0, 0.5, 0.2973], ["Sn", "2b", 0, 0.5, 0.692], ["Sn", "2b", 0, 0.5, 0.8984], ["O", "4d", 0.297, 0, 0.1965], ["O", "4d", 0.2971, 0, 0.9987], ["O", "4d", 0.3008, 0, 0.5899], ["O", "4d", 0.3058, 0, 0.7954], ["O", "4d", 0.3085, 0, 0.4012], ["O", "4e", 0, 0.1869, 0.0973], ["O", "4e", 0, 0.1912, 0.2928], ["O", "4e", 0, 0.191, 0.6906], ["O", "4e", 0, 0.1909, 0.9018], ["O", "4e", 0, 0.1989, 0.5008]], "relaxed_in": "r²SCAN", "starting_structure": "a calculated one from the Materials Project"}, "values": {"net_doping_per_cm3": [1e+18, 1e+19, 1e+20, 1e+21], "seebeck_coefficient_microvolt_per_K": {"300 K": [-542, -345, -159, -39], "600 K": [-628, -430, -237, -85], "900 K": [-686, -487, -292, -120]}, "seebeck_coefficient_with_scattering_by_density_of_states_microvolt_per_K": {"300 K": [-492, -296, -119, 4], "600 K": [-579, -381, -188, -18], "900 K": [-629, -430, -234, -51]}, "seebeck_coefficient_by_axis_microvolt_per_K": {"a": {"300 K": [-554, -357, -169, -29], "600 K": [-630, -432, -236, -64], "900 K": [-675, -477, -280, -96]}, "b": {"300 K": [-552, -356, -168, -35], "600 K": [-633, -435, -240, -75], "900 K": [-683, -485, -289, -111]}, "c": {"300 K": [-496, -299, -106, -119], "600 K": [-610, -413, -230, -179], "900 K": [-722, -525, -337, -197]}}, "conductivity_over_relaxation_time_1e18_per_ohm_m_s": {"300 K": [0.014, 0.13, 1.2, 6.8], "600 K": [0.0099, 0.098, 0.93, 6.1], "900 K": [0.0073, 0.073, 0.7, 5.1]}, "conductivity_over_relaxation_time_by_axis_1e18_per_ohm_m_s": {"a": {"300 K": [0.017, 0.17, 1.6, 9.8], "600 K": [0.014, 0.13, 1.3, 8.2], "900 K": [0.0098, 0.098, 0.94, 6.4]}, "b": {"300 K": [0.015, 0.15, 1.4, 8.8], "600 K": [0.012, 0.12, 1.1, 7.6], "900 K": [0.0089, 0.089, 0.86, 6.2]}, "c": {"300 K": [0.0079, 0.077, 0.56, 1.7], "600 K": [0.0042, 0.041, 0.36, 2.6], "900 K": [0.0033, 0.033, 0.31, 2.8]}}, "fermi_level_above_the_conduction_band_bottom_eV": {"300 K": [-0.1, -0.04, 0.03, 0.19], "600 K": [-0.27, -0.15, -0.02, 0.17], "900 K": [-0.46, -0.28, -0.09, 0.13]}, "conductivity_mass_in_electron_masses": {"300 K": [2.1, 2.1, 2.3, 4.2], "600 K": [2.8, 2.9, 3.0, 4.6], "900 K": [3.8, 3.9, 4.0, 5.5]}, "seebeck_mass_in_electron_masses": {"300 K": [1.5, 1.5, 1.4, 1.3], "600 K": [1.4, 1.4, 1.4, 1.5], "900 K": [1.5, 1.5, 1.5, 1.5]}, "highest_power_factor_over_relaxation_time_1e10_W_per_m_K2_s": {"300 K": 3.0, "600 K": 5.9, "900 K": 8.3}, "doping_at_that_power_factor_per_cm3": {"300 K": 9e+19, "600 K": 2e+20, "900 K": 5e+20}, "seebeck_coefficient_at_that_power_factor_microvolt_per_K": {"300 K": -168, "600 K": -168, "900 K": -172}, "gap_of_these_bands_eV": 2.34}, "ground_state": {"method": "r²SCAN", "program": "dft", "energy_above_hull_meV_per_atom": 32, "magnetic_order": "none"}, "notes_on_the_results": {"notes": ["The bands have a gap of 2.34 eV, against a gap of 2.34 eV without spin–orbit coupling.", "The sums count the calculated bands' states within 1.2 eV of the band edges, with BoltzTraP2's limit on the Fermi function's argument (fd._FD_XMAX) set to 60. For the second set, our script finds the mean squared velocity at each energy in bins of 0.005 meV, on up to eight randomly shifted k-meshes.", "BoltzTraP2 interpolated the bands from 243 k-points that symmetry leaves distinct, and misses further points near the edges by about 1 meV. The crystal's lattice planes lie up to 15.6 Å apart, so each k-point near a band edge was put on a line of 16 across the zone, at right angles to those planes. As a check, the sums were repeated with lines of half as many, and with a Fourier series that is smoother from one line to the next, each time with other random shifts. That changes the given tables of Seebeck coefficients and conductivities by 3% or less, with a coefficient's size taken as at least 86 μV/K and at most 500."]}, "run_times": {"this_property": ["r²SCAN+SOC single point with band energies, 2 runs (30 atoms, 32 k-points): 5 s (bands at 40 k-points) and 5 s (bands at 32 k-points) on one H100 GPU.", "r²SCAN+SOC single point with band energies, 2 runs (30 atoms, 32 k-points): 1.7 min (bands at 98 k-points) and 3.0 min (bands at 99 k-points) on 16 vCPUs.", "BoltzTraP2, band interpolation and Boltzmann transport, 3 runs (30 atoms, 44 bands): from 32 s (135 irreducible k-points) to 56 s (243 irreducible k-points) on 4 vCPUs (AMD EPYC), summing to 2.3 min.", "Together these used 85 vCPU-minutes and 9 s of an H100."]}}